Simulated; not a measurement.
{"formula": "LaPtCuGa2", "space_group": "P4/nmm", "property": "optical response and colour of a metal", "method": {"name": "r²SCAN", "program": "dft", "known_error": "In our tests on 21 metals, its reflectance near 633 nm missed the measured one by 4 percentage points in the median, but by 19 to 28 in copper, TiN and AuAl₂, and in an earlier test by 38 in VN."}, "notes": ["The spectrum is that of independent particles, without local fields or spin–orbit coupling. The free electrons' damping isn't calculated, but taken as 0.1 eV. The transitions between bands are smeared by 0.1 eV, and their lifetimes, which would smooth peaks and dips, are left out.", "A reflectance is a flat surface's at normal incidence, and the colour is that of its mirror reflection in daylight. They and ε are means over polarisations. The film is free-standing and has that mean ε, and the sunlight is AM1.5G. The sphere is far smaller than the wavelength, and a value for a range is a mean over photon energy.", "r²SCAN puts the filled d bands of Cu too high, so any transitions from them begin too low, in a true metal by some tenths of an eV. r²SCAN misplaces the f levels of La, so the transitions from or to them are unreliable.", "The lowest plasmon is taken as the first energy at which ε₁ rises through zero with an ε₂ under 2, or under 5 if that zero is sharp. The strongest peak of energy loss can lie far higher. Over 8 eV ε₁ often grazes zero, so the plasmon can be many eV wide, and another zero could have counted. Its energy hasn't been tested against measurement."], "structure": {"origin_choice": 2, "cell": {"a": 4.364, "c": 10.006}, "sites": [["La", "2c", 0.25, 0.25, 0.2472], ["Pt", "2c", 0.25, 0.25, 0.6327], ["Cu", "2a", 0.75, 0.25, 0], ["Ga", "2b", 0.75, 0.25, 0.5], ["Ga", "2c", 0.25, 0.25, 0.8828]], "relaxed_in": "r²SCAN", "starting_structure": "a calculated one from the Open Quantum Materials Database"}, "values": {"unscreened_plasma_energy_of_free_electrons_eV": 4.67, "least_unscreened_plasma_energy_over_polarisations_eV": 3.29, "polarisation_of_plasmon_and_onset": "across c", "lowest_plasmon_eV": 13.5, "interband_onset_eV": null, "reflectance_percent": {"450 nm": 49, "550 nm": 57, "633 nm": 64, "650 nm": 64}, "permittivity_at_633_nm": {"ε1": -9.0, "ε2": 16}, "interband_ε2": {"0.5 eV": 75, "0.75 eV": 46, "1 eV": 33, "1.25 eV": 28, "1.5 eV": 21, "2 eV": 15, "3 eV": 7.5, "5 eV": 7.3}, "plasmonic_quality_−ε1/ε2_at_633_nm": 0.57, "colour_CIELAB": {"L*": 81, "a*": 3, "b*": 9, "C*": 10}, "sunlight_absorbed_by_an_opaque_piece_percent": 36, "daylight_through_a_10_nm_film_percent": 33, "width_of_hyperbolic_range_eV": 0.0, "absorption_of_a_small_sphere_in_water_um2_per_um3": {"400 to 700 nm": 25, "700 to 1350 nm": 5.3}, "mean_interband_ε2_from_800_to_2500_nm": 38}, "ground_state": {"method": "r²SCAN", "program": "dft", "energy_above_hull_meV_per_atom": 13, "magnetic_order": "none"}, "notes_on_the_results": {"notes": ["The free electrons' plasma energy is 4.67 eV (5.2 across c and 3.3 along c). The plasmon is given for light polarised across c, where the crystal conducts best. That polarisation's ε₁ first rises through zero at 3.25 eV, but with an ε₂ of 7.2 that is too damped to count as a plasmon. The lowest zero that is sharp, or has little loss, is the plasmon at 13.50 eV.", "Up to 8 eV, the mean ε₂ of the transitions between bands has a local peak of 10 at 4.4 eV. For light polarised across c, the ε₂ of the transitions between bands is already over 1 at 0.3 eV, the lowest energy that is looked at, so no onset is given. A clear window, in which it stays under 1 just above the plasmon, is looked for only where the plasmon lies under 5 eV.", "At 633 nm, depending on the polarisation, it reflects 62% across c and 69% along c, a contrast of 8 points by the unrounded values.", "The absorption of a small sphere of it in water has no strong, clear peak between 0.5 and 5 eV, but rises to 68 μm² per μm³ by 5 eV. The sphere's plasmon needs ε₁ near −3.5 and a small ε₂.", "From 3.75 eV to 4.19 eV, ε₁ is negative for one polarisation and positive for another, and that is the widest of several such stretches. But to count as hyperbolic it has to be larger in size than ε₂ in both, and no such range is 0.05 eV wide. Within that stretch it comes nearest at 3.96 eV, where ε is 1.3 + 7.8i across c and −0.80 + 9.1i along c."]}, "run_times": {"this_property": ["r²SCAN single point with independent-particle optics (10 atoms, 294 k-points, 147-point k-mesh for the optics, 168 bands, k·p interpolation between the k-points): 73 s on 4 vCPUs (AMD EPYC)."]}}